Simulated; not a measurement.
{"formula": "Ni3AgSb8", "space_group": "R-3", "property": "electric field gradients and quadrupole couplings", "method": {"name": "r²SCAN", "program": "our DFT code", "known_error": "In our tests on 74 crystals, 83 quadrupole couplings of various elements lay typically 10% from the measured ones, and within 25% four times in five, though small ones can be far off."}, "notes": ["The gradients are for atoms at rest. Vzz is the tensor's principal value of largest size. A coupling is the size of eQVzz/h, for the isotope's tabulated quadrupole moment Q (Stone, IAEA, INDC(NDS)-0833, 2021). A site's number counts its element's sites in the structure's order.", "Spin–orbit coupling is left out, which can move the gradients at and beside Sb. In our tests it moved some heavy elements' by next to nothing, and Bi's in Bi₂Se₃ by over half.", "The gradient at Ni is less sure than the known error says. In our repeats of gradients over 0.3 × 10²¹ V/m² that passed our other checks, our DFT code's and VASP's sizes differed by over a quarter at 17 of 48 sites of Ni and 12 of 44 of Ir, against 4% of all others."], "caution": "Some of these results are doubtful; see the notes after them.", "structure": {"cell": {"a": 9.067, "c": 10.994}, "sites": [["Ni", "9d", 0.5, 0, 0.5], ["Ag", "3b", 0, 0, 0.5], ["Sb", "6c", 0, 0, 0.1313], ["Sb", "18f", 0.0072, 0.2697, 0.6301]], "relaxed_in": "r²SCAN", "starting_structure": "a calculated one, made by putting other elements into a structure from the Materials Project or the Crystallography Open Database and relaxing it with the learned potential PET-OMat"}, "values": {"sites": {"Ni": {"Vzz_1e21_V_per_m2": -2.33, "asymmetry": 0.32, "isotope": "61Ni", "quadrupole_coupling_size_MHz": 9.14, "highest_NQR_line_MHz": 4.65}, "Ag": {"Vzz_1e21_V_per_m2": 0.83, "asymmetry": 0.0}, "Sb1": {"Vzz_1e21_V_per_m2": 5.06, "asymmetry": 0.0, "Vzz_axis": "along c (towards a neighbouring Sb)", "isotope": "121Sb", "quadrupole_coupling_size_MHz": 66.4, "highest_NQR_line_MHz": 19.9}, "Sb2": {"Vzz_1e21_V_per_m2": -10.4, "asymmetry": 0.55, "Vzz_axis": "at 34° to its shortest bond (to Ni)", "isotope": "121Sb", "quadrupole_coupling_size_MHz": 137, "highest_NQR_line_MHz": 38.9}}}, "ground_state": {"method": "r²SCAN", "program": "our DFT code", "energy_above_hull_meV_per_atom": 68, "magnetic_order": "none"}, "notes_on_the_results": {"notes": ["By Löwdin's projections, Sb1's p orbital along the axis of Vzz holds 1.02 electrons, and the two across it 1.15 each on average; Sb2's p orbital along the axis of Vzz holds 1.19 electrons, and the two across it 1.08 each on average. These counts move charge from anions to cations, so they compare only between sites with like neighbours, and to about 0.03 electron. In our tests an imbalance of under 0.2 electron followed the gradient poorly.", "At Ni and Ag, a coarser mesh of k-points may change the gradient by up to a quarter, or by 0.04 × 10²¹ V/m² where it is small."]}, "run_times": {"this_property": ["Our DFT code, r²SCAN single point with electric field gradients, 2 runs (12 atoms): 11 s (432 k-points) and 24 s (686 k-points) on 16 vCPUs.", "Our DFT code, r²SCAN single point (12 atoms, 432 k-points): 33 s on 16 vCPUs (Intel Xeon).", "Together these used 18 vCPU-minutes."]}}